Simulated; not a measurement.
{"title": "The residual resistivity of Ru (hcp) with Ga on sites of Ru, 12.0 for each 100 of all its sites", "composition, at.%": {"Ru": 88.0, "Ga": 12.0}, "the perfect crystal": "Ru (hcp), P6_3/mmc (194)", "series": ["The residual resistivity of Ru (hcp) with Ga on sites of Ru", "The residual resistivity of Ru (hcp) with defects, about 12 for each 100 of all the crystal's sites", "The residual resistivity of metals with Ga on sites of the host, about 12 for each 100 of all the crystal's sites"], "method": "The Kubo–Greenwood formula, summed by our own script on the levels and velocities of plane-wave PAW DFT in VASP 6.6.1, in r²SCAN, PBEsol and LDA, all on structures that PBEsol relaxed at 400 eV on 2×2×2 k-points. Each method has one self-consistent run on each cell, on 8 other inequivalent k-points, at 400 eV, with a Gaussian smearing of 0.1 eV and the PBE PAW datasets Ga and Ru. The runs have no spin, and no moments were tried. A periodic cell conducts perfectly by itself, so each one's conductivity, as a mean over directions, was summed with an added scattering rate η of 0.1 to 0.5 eV (a Lorentzian's half width), and fitted to 1/(ρ + aη) + cη. The result is the cells' mean ρ, and the extrapolation is our own. The atoms are at rest, so it leaves out phonons, as well as grain boundaries, surfaces, spin–orbit coupling and localisation beyond the cell.", "structures found by": "Three supercells of different shapes each had 192 Ru sites. In each, 23 random Ru atoms were replaced by Ga. Each cell was shaken and relaxed on the learned potential PET-MAD, and PBEsol then relaxed its atoms and its cell. The disorder is frozen in, and wasn't annealed. We didn't calculate whether the crystal would hold so much, or would hold it in this form, so a real film may instead have other defects, clusters or a second phase.", "our tests": "We compared about 680 of our results with about 3 defects for each 100 sites, in PBEsol, with the dilute limit by another method and program, which they needn't match exactly. In hosts with ample carriers, about 530 defects with no spin gave a median of 0.99 times that limit, with four fifths between 0.78 and 1.22 times, and all between 0.3 and 2.5. Another 70 weak scatterers, whose limit is under 5 µΩ·cm, gave 0.8 to 2.3 times, and 34 that were run with spin 0.2 to 1.9. In semimetals and other hosts with few carriers, 46 gave 0.1 to 3.3 times. That leaves out the cases that we call unresolved and ten whose guests lay in another place, and no larger amount was compared. The functionals share these errors, so their spread is no bound on them.", "lab check": "This method narrowly passed its lab check on crystals. r²SCAN (or PBEsol, for three with moments) was off by a factor of 1.32 on average, where our limit for passing is 1.35, against the measured residual resistivities of 21 crystals with 2 to 26% of vacancies or solutes. It gave 0.6 to 1.3 times the measured value, but 3.5 times for one nitride whose perfect crystal is unstable. It put in the right order all ten pairs that differ only in amount, and whose measured values differ by over 20%. None had interstitials or exchanged atoms, and none was of NiAl, TiN, Ru, Mo, Rh or Ir.", "results": {"r²SCAN": {"the residual resistivity, in µΩ·cm": 74.1, "the same from each cell alone, µΩ·cm": [74.2, 72.0, 76.0], "the same from η of 0.2 to 0.6 eV, µΩ·cm": 74.1, "the same for the perfect crystal, which should give zero, µΩ·cm": 0.3, "states at the Fermi level, per eV and atom": 0.81, "the perfect crystal's states there": 0.83}, "PBEsol": {"the residual resistivity, in µΩ·cm": 73.4, "the same from each cell alone, µΩ·cm": [73.5, 71.4, 75.3], "the same from η of 0.2 to 0.6 eV, µΩ·cm": 73.4, "the same for the perfect crystal, which should give zero, µΩ·cm": 0.3, "states at the Fermi level, per eV and atom": 0.85, "the perfect crystal's states there": 0.85}, "LDA": {"the residual resistivity, in µΩ·cm": 72.7, "the same from each cell alone, µΩ·cm": [72.8, 70.5, 74.6], "the same from η of 0.2 to 0.6 eV, µΩ·cm": 72.7, "the same for the perfect crystal, which should give zero, µΩ·cm": 0.3, "states at the Fermi level, per eV and atom": 0.85, "the perfect crystal's states there": 0.86}}, "the methods' range, as % of their mean": 2, "the resistivity over the number of defects for each 100 of all the sites, µΩ·cm": {"r²SCAN": 6.2, "PBEsol": 6.1, "LDA": 6.1}, "each element's rough share of the states at the Fermi level within the atoms' spheres, in r²SCAN, %": {"Ru": 98, "Ga": 2}, "the relaxed cells, in PBEsol": {"density, g/cm³": 12.1, "the perfect crystal's density, g/cm³": 12.7, "swelling over the perfect crystal with as many sites, % by volume (unsure by 0.5 points or more)": 0.9, "the largest principal strain of any cell against the perfect crystal, at equal volumes, % (unsure by up to 2 points)": 0.7, "rms move of the atoms from their sites, Å": 0.05, "shortest and typical distance from an atom of the first element to the nearest of the second, Å": {"Ga–Ga": [2.67, 2.75], "Ga–Ru": [2.58, 2.62], "Ru–Ru": [2.54, 2.6]}}, "the first cell": {"vectors, Å": [[5.358, -9.307, -8.558], [10.723, 0.016, 8.544], [-5.386, -9.324, 8.559]], "atoms, Å": [["Ga", -0.02, -12.47, 1.11], ["Ga", 4.02, -14.75, 5.33], ["Ga", 5.4, -12.4, 5.35], ["Ga", 4.01, -10.11, 1.03], ["Ga", 3.99, -10.07, 5.39], ["Ga", 3.97, -8.52, 3.21], ["Ga", 2.67, -7.74, 9.58], ["Ga", 8.04, -17.01, 5.31], ["Ga", 6.65, -8.56, -1.04], ["Ga", 5.37, -6.21, 3.16], ["Ga", 5.34, -6.19, 7.51], ["Ga", 9.39, -14.66, 5.32], ["Ga", 7.98, -12.4, 1.08], ["Ga", 6.68, -8.56, -5.42], ["Ga", 10.68, -10.81, 3.2], ["Ga", 10.7, -10.8, 7.47], ["Ga", 8.08, -7.76, -3.25], ["Ga", 6.74, -3.82, 3.2], ["Ga", 10.77, -12.53, 1.08], ["Ga", 10.66, -10.91, -1.06], ["Ga", 6.71, -0.82, 5.26], ["Ga", 12.06, -8.48, -0.97], ["Ga", 1.33, -3.88, -1.08], ["Ru", 1.33, -14.77, 1.07], ["Ru", 2.66, -15.53, 3.16], ["Ru", 1.34, -13.2, 3.26], ["Ru", 0.01, -12.44, 5.34], ["Ru", 1.31, -13.2, 7.5], ["Ru", -1.35, -10.09, 5.35], ["Ru", -0.04, -10.87, 7.48], ["Ru", -2.72, -7.77, 5.34], ["Ru", -1.37, -8.56, 7.49], ["Ru", 2.67, -17.06, 1.01], ["Ru", 4.04, -17.87, 3.18], ["Ru", 5.34, -15.48, 7.48], ["Ru", 2.68, -12.44, 1.05], ["Ru", 3.98, -13.18, 3.14], ["Ru", 2.66, -12.45, 5.38], ["Ru", 4.01, -13.21, 7.54], ["Ru", 1.33, -10.09, 1.1], ["Ru", 2.67, -10.89, 3.21], ["Ru", 1.3, -10.1, 5.36], ["Ru", 2.68, -10.86, 7.5], ["Ru", 1.31, -10.11, 9.61], ["Ru", 2.69, -10.83, 11.7], ["Ru", -0.01, -7.77, 1.06], ["Ru", 1.29, -8.55, 3.21], ["Ru", -0.03, -7.77, 5.33], ["Ru", 1.32, -8.55, 7.45], ["Ru", -0.02, -7.75, 9.6], ["Ru", 1.32, -8.52, 11.7], ["Ru", -1.36, -5.44, 5.35], ["Ru", -0.01, -6.23, 7.5], ["Ru", 4.0, -14.75, 1.08], ["Ru", 5.35, -15.54, 3.2], ["Ru", 2.67, -12.41, -3.21], ["Ru", 4.0, -13.18, -1.08], ["Ru", 6.74, -14.73, 5.35], ["Ru", 8.03, -15.48, 7.55], ["Ru", 5.32, -12.44, 1.06], ["Ru", 6.68, -13.18, 3.21], ["Ru", 6.69, -13.19, 7.53], ["Ru", 5.36, -12.41, 9.62], ["Ru", 6.67, -13.18, 11.76], ["Ru", 4.01, -10.09, -3.21], ["Ru", 5.31, -10.9, -1.12], ["Ru", 5.33, -10.84, 3.19], ["Ru", 5.38, -10.85, 7.56], ["Ru", 4.01, -10.1, 9.6], ["Ru", 5.34, -10.84, 11.74], ["Ru", 2.69, -7.74, -3.21], ["Ru", 3.94, -8.54, -1.12], ["Ru", 2.65, -7.76, 1.05], ["Ru", 2.65, -7.75, 5.38], ["Ru", 4.0, -8.53, 7.48], ["Ru", 3.97, -8.54, 11.73], ["Ru", 9.36, -17.84, 7.48], ["Ru", 1.34, -5.45, 1.09], ["Ru", 2.63, -6.19, 3.22], ["Ru", 1.31, -5.45, 5.33], ["Ru", 2.63, -6.19, 7.43], ["Ru", 6.66, -14.74, 1.06], ["Ru", 8.02, -15.48, 3.15], ["Ru", -0.02, -3.11, 1.1], ["Ru", 1.35, -3.89, 3.18], ["Ru", 5.36, -12.41, -3.23], ["Ru", 6.66, -13.2, -1.12], ["Ru", 9.36, -14.76, 9.63], ["Ru", -0.02, -15.5, 3.21], ["Ru", 8.04, -12.36, 5.33], ["Ru", 9.35, -13.18, 7.49], ["Ru", 8.01, -12.4, 9.64], ["Ru", -1.35, -13.23, 3.25], ["Ru", 6.67, -10.08, 1.1], ["Ru", 7.97, -10.83, 3.26], ["Ru", 6.7, -10.07, 5.36], ["Ru", 7.99, -10.84, 7.5], ["Ru", 6.7, -10.07, 9.65], ["Ru", 8.03, -10.85, 11.75], ["Ru", 6.65, -10.07, 13.89], ["Ru", -2.7, -10.85, 7.45], ["Ru", 5.39, -7.77, -3.22], ["Ru", 5.34, -7.76, 1.06], ["Ru", 6.68, -8.54, 3.21], ["Ru", 5.37, -7.73, 5.38], ["Ru", 6.71, -8.54, 7.48], ["Ru", 5.38, -7.74, 9.66], ["Ru", 6.69, -8.53, 11.76], ["Ru", 5.37, -7.76, 13.89], ["Ru", -4.06, -8.54, 7.51], ["Ru", 4.03, -5.44, -3.18], ["Ru", 5.36, -6.2, -1.08], ["Ru", 4.01, -5.43, 1.02], ["Ru", 4.05, -5.41, 5.31], ["Ru", 4.0, -5.42, 9.64], ["Ru", 5.35, -6.18, 11.72], ["Ru", 10.69, -15.51, 7.5], ["Ru", -2.7, -12.43, 5.32], ["Ru", 4.04, -3.89, -1.09], ["Ru", 2.68, -3.1, 1.1], ["Ru", 3.98, -3.85, 3.21], ["Ru", 2.66, -3.11, 5.36], ["Ru", 3.97, -3.86, 7.46], ["Ru", 9.37, -13.14, 3.21], ["Ru", 1.34, -0.8, 1.0], ["Ru", 2.69, -1.59, 3.2], ["Ru", 6.71, -10.07, -3.25], ["Ru", 7.99, -10.89, -1.11], ["Ru", -0.03, -17.09, 1.04], ["Ru", 10.73, -12.37, 5.34], ["Ru", 1.33, -13.21, -1.08], ["Ru", 9.37, -10.05, 1.07], ["Ru", 9.36, -10.05, 5.34], ["Ru", 9.37, -10.07, 9.65], ["Ru", -0.03, -10.87, 3.24], ["Ru", 9.34, -8.52, -1.08], ["Ru", 8.04, -7.77, 1.13], ["Ru", 9.34, -8.47, 3.23], ["Ru", 8.02, -7.75, 5.35], ["Ru", 9.37, -8.47, 7.49], ["Ru", 8.02, -7.75, 9.62], ["Ru", -1.35, -8.53, 3.21], ["Ru", 1.31, -14.74, 5.36], ["Ru", 8.06, -6.24, -1.02], ["Ru", 6.7, -5.43, 1.01], ["Ru", 8.06, -6.2, 3.22], ["Ru", 6.69, -5.46, 5.37], ["Ru", 8.06, -6.21, 7.48], ["Ru", 6.73, -5.47, 9.65], ["Ru", 8.03, -6.19, 11.76], ["Ru", 12.07, -14.73, 5.34], ["Ru", 2.65, -15.5, -1.07], ["Ru", 5.37, -3.09, 1.02], ["Ru", 5.33, -3.11, 5.32], ["Ru", 6.72, -3.87, 7.43], ["Ru", 12.08, -13.2, 3.24], ["Ru", -1.39, -10.1, 9.62], ["Ru", 5.34, -1.52, 3.15], ["Ru", 9.37, -10.1, -3.23], ["Ru", 12.04, -10.08, 5.32], ["Ru", 2.67, -10.88, -1.11], ["Ru", 10.68, -7.76, 1.12], ["Ru", 12.08, -8.48, 3.22], ["Ru", 10.72, -7.74, 5.34], ["Ru", 1.35, -8.48, -1.08], ["Ru", 9.39, -5.42, 1.07], ["Ru", 10.69, -6.19, 3.19], ["Ru", 9.39, -5.38, 5.33], ["Ru", 10.68, -6.2, 7.47], ["Ru", 9.38, -5.41, 9.62], ["Ru", 0.0, -6.22, 3.21], ["Ru", 2.66, -12.42, 9.59], ["Ru", 9.41, -3.86, 3.18], ["Ru", 8.06, -3.12, 5.37], ["Ru", 9.34, -3.86, 7.49], ["Ru", 8.07, -3.09, 9.61], ["Ru", -1.34, -3.86, 3.22], ["Ru", 8.01, -1.53, 7.48], ["Ru", 12.03, -10.1, 1.1], ["Ru", 13.42, -10.86, 3.19], ["Ru", 5.44, -17.16, 5.4], ["Ru", 13.4, -7.74, 1.11], ["Ru", 3.99, -8.55, -5.35], ["Ru", 6.68, -14.75, 9.64], ["Ru", 13.42, -6.2, 3.2], ["Ru", 12.06, -5.42, 5.29], ["Ru", 2.69, -6.22, -1.08], ["Ru", 10.71, -3.05, 5.28], ["Ru", 4.01, -10.1, 13.89], ["Ru", 10.7, -1.51, 7.47], ["Ru", 14.73, -10.06, 1.05], ["Ru", 5.31, -10.89, -5.35]]}, "run_times": ["relaxations with the learned potential PET-MAD, and not DFT, 4 runs (192 atoms): 19 to 36 s each on 4 vCPUs (AMD EPYC, Intel Xeon).", "PBEsol relaxation, in VASP, 4 runs (192 atoms): 1,174 to 3,008 s each on 32 vCPUs (AMD EPYC, Intel Xeon).", "r²SCAN single point with optical matrix elements, in VASP, 6 runs (192 atoms): 1,785 to 4,735 s each on 32 vCPUs (AMD EPYC, Intel Xeon).", "PBEsol single point with optical matrix elements, in VASP, 6 runs (192 atoms): 1,512 to 3,769 s each on 32 vCPUs (AMD EPYC, Intel Xeon).", "LDA single point with optical matrix elements, in VASP, 6 runs (192 atoms): 1,938 to 3,692 s each on 32 vCPUs (AMD EPYC, Intel Xeon)."]}